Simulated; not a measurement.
{"material": "Ruddlesden–Popper Ba₂TiO₄, as a (001) film at 0% biaxial strain", "wanted": "its permittivity, soft modes and gap, as a capacitor's dielectric", "series": ["Ruddlesden–Popper A₂TiO₄, as a (001) film at 0% biaxial strain: A changes", "Ruddlesden–Popper Ba₂TiO₄, as a (001) film under biaxial strain: the strain changes", "Ruddlesden–Popper Ba₂MO₄, as a (001) film at 0% biaxial strain: M changes", "Ruddlesden–Popper Baₙ₊₁TiₙO₃ₙ₊₁, as a (001) film at 0% biaxial strain: n changes"], "method": "Plane-wave PAW DFT in VASP 6.6.1 (a patched build, r10), at 0 K and without spin, in a neutral periodic cell, Ba₈Ti₄O₁₆. It has a cutoff of 600 eV, mostly the GW potentials, a correction for Pulay stress, and 8 k-points, moved a quarter of a step off Γ. The learned potential PET-MAD searched for distortions from 33 shaken starts, and PBEsol relaxed its lowest minimum. Each functional relaxed the atoms and the lattice itself, and went on downhill wherever a vibration at Γ was unstable, alone or with a strain, whose stiffness was taken from the learned potential. So only distortions with this cell's period were tried. The film is a bulk cell with no surfaces, which can stretch and shear out of its plane. Its strain is counted from the stress-free cell's lattice in the same functional, made tetragonal at its own volume, and is positive in tension. Force constants are by central differences: along all 81 directions in PBEsol, and along the soft and polar ones (16 in r²SCAN+rVV10 and 17 in the LDA) in the others, with PBEsol's between the rest. Optical permittivities and Born charges are by perturbation theory, which VASP doesn't have for meta-GGAs. So each permittivity that is labelled r²SCAN+rVV10 has that functional's structure and forces, but PBEsol's optical part and Born charges on that structure. For fields of 1 MV/cm, the atoms are relaxed at fixed strain under the field's forces on their zero-field Born charges, with the symmetry that the field leaves. Gaps are on a finer mesh through Γ. A hybrid's is for the r²SCAN+rVV10 structure, as PBEsol's gap there plus the hybrid's change from it on a coarse mesh. The dielectric-dependent hybrid is PBE0 with its share of exact exchange set to 1 over PBEsol's mean optical permittivity there. G₀W₀'s gap is likewise PBEsol's plus its change, from PBEsol's orbitals in the primitive cell, with full-frequency screening and the basis extrapolated from cutoffs of 250 and 400 eV.", "definitions": "Permittivities are relative and at fixed strain, for one domain with classical ions at 0 K, and have no part from moving walls, hopping defects or carriers. a, b and c are the conventional axes of the ideal Ruddlesden–Popper structure, as this cell deforms them. Where it shears them, values along a, b and c are along the three perpendicular directions that lie nearest to them. A mean is a third of the trace. A numerical range is for every force constant being 0.1 eV/Å² stiffer or softer, and a permittivity is given as over a value where a direction that carries a dipole is too flat to resolve. The permittivity between two fields is the change in electric displacement over the change in field, each applied to the relaxed cell. An axis's soft mode is the lowest transverse vibration that gives at least a tenth of the ions' permittivity along it, or else the one that gives most. Where several give about a tenth, a slight change in the forces can change which that is. Even with no strain, a film's plane can split equal vibrations, and so their share. Vibrations within 5 per cm of each other count as one. A negative frequency is an imaginary one. A polar distortion is one that allows a polarisation which the ions on their ideal sites wouldn't, and may be only a dopant's off-centring. Shifts are from the nearest ideal sites, less the anions' mean shift. Their polarisation has no part from the electrons, and includes that of the atoms that move around a dopant or vacancy, which isn't ferroelectricity. Space groups hold within 0.012 Å, and coordinations are Hoppe's effective ones. A cell's framework is the bonds of the cations on Ti's sites, up to 1.3 times each one's mean length. The cell counts as its phase while it keeps most of the ideal framework's bonds, gains few others, and keeps roughly its shape, so it may be tilted, distorted, or rebuilt around a dopant.", "known_errors": ["Against measurements, where the first method is judged by marks that were set beforehand. In these checks alone, a cell with any polar distortion counts as having a 1/ε of 0, since none of the measured crystals is ferroelectric.", "1/ε of titanates and KTaO₃ at room temperature, in r²SCAN+rVV10, PBEsol and the LDA: 5 values are off by a mean 46%, 61% and 32%, or with signs −43%, −61% and −12% (mark 20%). That misses. Scored again afterwards, with each polar cell's own permittivity: 5 values are off by a mean 36%, 42% and 32%, or with signs −33%, −41% and −12%.", "1/ε of rutile, titanates and BaZrO₃ under 50 K, in r²SCAN+rVV10, PBEsol and the LDA: 6 values are off by a mean 32%, 49% and 31%, or with signs −27%, −49% and −2.7% (mark 20%). That misses.", "1/ε between undoped oxides or their axes, in r²SCAN+rVV10, PBEsol and the LDA: 20 changes are off by 23%, 24% and 26% of their mean size (mark 50%); the sign is right in 20, 20 and 20 of 20 (mark 80%). That passes. Scored again afterwards, with each polar cell's own permittivity: 20 changes are off by 24%, 26% and 26% of their mean size; the sign is right in 20, 19 and 20 of 20.", "Whether a crystal, alloy or strained film is ferroelectric when cold, in r²SCAN+rVV10, PBEsol and the LDA: it's right in 17, 15 and 17 of 19 (mark 80%). That passes.", "Anatase's soft mode under strain, with no measurement on strained rutile, in r²SCAN+rVV10, PBEsol and the LDA: 3 changes are off by 113%, 121% and 62% of their mean size (mark 50%); the sign is right in 3, 3 and 3 of 3 (mark 100%). That misses.", "SrTiO₃'s permittivity between ±1 MV/cm at room temperature, from a fit that is probably extrapolated, and which of two directions in rutile a field lowers more, in r²SCAN+rVV10, PBEsol and the LDA: 1 value is off by 39%, 54% and 17%, or with signs 39%, 54% and 17% (mark 30%); the sign is right in 1, 1 and 1 of 1 (mark 100%). That misses.", "Undoped oxides' soft modes at room temperature, in r²SCAN+rVV10, PBEsol and the LDA: 11 values are off by a mean 17%, 27% and 15%, or with signs −14%, −27% and −9% (mark 15%). That misses.", "Lattice constants from rutile to RuO₂, IrO₂ and SnO₂, in r²SCAN+rVV10, PBEsol and the LDA: 6 changes are off by 10%, 17% and 16% of their mean size (mark 20%); the sign is right in 6, 6 and 6 of 6 (mark 100%). That passes.", "Undoped oxides' lattice constants at room temperature, in r²SCAN+rVV10, PBEsol and the LDA: 12 values are off by a mean 0.2%, 0.3% and 1.2%, or with signs −0.2%, −0.3% and −1.2% (mark 0.5%). That passes.", "Undoped oxides' optical permittivity, which for the first method is PBEsol's on its structure, in r²SCAN+rVV10, PBEsol and the LDA: 7 values are off by a mean 15%, 16% and 15%, or with signs 15%, 16% and 15% (mark 10%). That misses.", "Undoped oxides' gaps, mostly optical ones, in HSE06, the dielectric-dependent hybrid, r²SCAN+rVV10, PBEsol and the LDA: 18 values are off by a mean 8%, 6%, 29%, 42% and 40%, or with signs −2.6%, 3.0%, −29%, −42% and −40% (mark 10%); 11 changes are off by 38%, 20%, 38%, 48% and 43% of their mean size (mark 50%); the sign is right in 10, 11, 10, 9 and 10 of 11 (mark 80%). That passes.", "A ferroelectric cell's permittivity is that of one frozen domain. So a dopant or strain that makes it more polar can lower it here, and yet raise it at room temperature, by bringing the Curie point nearer. No such permittivity has a check against measurements.", "A finer k-mesh moved a soft mode's force constant by up to 0.1 eV/Å² in rutile, anatase and SrTiO₃, which is about 3% of a permittivity of 100, and 30% of one of 1,000. Equivalent axes can differ by as much. Four cases were repeated whole on finer meshes, which moved their gaps by under 1%.", "In the first 63 repeats in Quantum ESPRESSO, with other potentials, PBEsol's 1/ε differed by a median 3%. Soft crystals differed more: KTaO₃'s permittivity was about 330 here and 2,500 there, and BaO's 109 and 75.", "The learned potential slightly favours polar forms. Of the first 135 cells that were searched again from another seed, two ended lower, by 1 and 4 meV per formula unit. "], "doubts": ["Some of these results are doubtful; see the notes after them."], "static_permittivity_normal_to_the_film": {"r²SCAN+rVV10": 19.7, "PBEsol": 21.0, "LDA": 19.8}, "static_permittivity_along_a_b_c": {"r²SCAN+rVV10": [106, 106, 19.7], "PBEsol": [152, 152, 21.0], "LDA": [333, 333, 19.8]}, "mean_static_permittivity": {"r²SCAN+rVV10": 77.2, "PBEsol": 108, "LDA": 228}, "principal_static_permittivities": {"r²SCAN+rVV10": [19.7, 79.7, 132], "PBEsol": [21.0, 114, 189], "LDA": [19.8, 333, 333]}, "optical_permittivity_along_a_b_c": {"PBEsol on the r²SCAN+rVV10 structure": [5.25, 5.25, 5.01], "PBEsol": [5.27, 5.27, 5.03], "LDA": [5.37, 5.37, 5.07]}, "normal to the film": {"static_permittivity's_numerical_range": {"r²SCAN+rVV10": [19.5, 19.9], "PBEsol": [20.7, 21.2], "LDA": [19.6, 20.0]}, "permittivity_between_fields_of_±1_MV_per_cm": {"r²SCAN+rVV10": 19.8, "PBEsol": 21.0, "LDA": 19.8}, "polarisation_gained_in_each_field_uC_per_cm2": {"r²SCAN+rVV10": [1.67, 1.67], "PBEsol": [1.77, 1.77], "LDA": [1.67, 1.67]}, "energy_stored_in_each_field_J_per_cm3": {"r²SCAN+rVV10": [0.84, 0.84], "PBEsol": [0.89, 0.89], "LDA": [0.82, 0.82]}}, "soft_mode_along_a_b_c_per_cm": {"r²SCAN+rVV10": [111, 111, 189], "PBEsol": [92, 92, 183], "LDA": [71, 71, 193]}, "its_share_of_the_ions'_permittivity": {"r²SCAN+rVV10": [0.62, 0.62, 0.49], "PBEsol": [0.62, 0.62, 0.51], "LDA": [0.99, 0.99, 0.5]}, "the_cell's_lowest_and_highest_optical_vibration_per_cm": {"PBEsol": [48, 728]}, "gap_eV": {"r²SCAN+rVV10": 2.38, "PBEsol": 1.9, "LDA": 1.72, "HSE06": 3.52, "dielectric-dependent hybrid": 3.75, "G₀W₀": 4.08}, "dielectric-dependent_hybrid's_share_of_exact_exchange": 0.194, "space_group": {"r²SCAN+rVV10": "Fmm2, with a polar distortion", "PBEsol": "Fmm2, with a polar distortion", "LDA": "I4/mmm"}, "a_b_c_A": {"r²SCAN+rVV10": [4.0, 4.0, 13.276], "PBEsol": [3.986, 3.986, 13.199], "LDA": [3.944, 3.944, 13.094]}, "angles_deg": {"r²SCAN+rVV10": [90.0, 90.0, 90.0], "PBEsol": [90.0, 90.0, 90.0], "LDA": [90.0, 90.0, 90.0]}, "volume_per_formula_unit_A3": {"r²SCAN+rVV10": 106.22, "PBEsol": 104.85, "LDA": 101.82}, "mean_polar_shift_of_Ti_along_a_b_c_A": {"r²SCAN+rVV10": [-0.061, 0.061, 0.0], "PBEsol": [-0.053, 0.053, 0.0], "LDA": [0.0, 0.0, 0.0]}, "polarisation_of_the_ions'_shifts_by_formal_charges_uC_per_cm2": {"r²SCAN+rVV10": 7.8, "PBEsol": 7.0, "LDA": 0.0}, "mean_angle_at_the_anions_that_join_octahedra_deg": {"r²SCAN+rVV10": 177.1, "PBEsol": 177.5, "LDA": 180.0}, "as_a_film": {"normal_along_a_b_c": [0.0, 0.0, 1.0], "mean_stress_in_the_plane_GPa": {"r²SCAN+rVV10": 0.0, "PBEsol": 0.0, "LDA": 0.0}, "energy_over_the_stress-free_cell_meV_per_formula_unit": {"r²SCAN+rVV10": 0.0, "PBEsol": 0.1, "LDA": 0.0}}, "what_explains_them_in_r²SCAN+rVV10": {"by_element": {"Ba": {"mean_bond_A": 2.793, "shortest_bond_A": 2.74, "coordination": 8.9, "largest_shift_A": 0.06, "mean_PBEsol_born_charge_along_a_b_c_e": [2.69, 2.69, 2.88]}, "Ti": {"mean_bond_A": 1.98, "shortest_bond_A": 1.929, "coordination": 5.8, "largest_shift_A": 0.09, "mean_PBEsol_born_charge_along_a_b_c_e": [6.46, 6.46, 4.94]}, "O": {"largest_shift_A": 0.08, "mean_PBEsol_born_charge_along_a_b_c_e": [-2.96, -2.96, -2.67]}}, "framework's_bonds": {"ideal": 24, "lost": 0, "new": 0}, "valence_edge": {"over_the_mean_potential_at_the_oxygen_cores_eV": 121.89, "elements'_shares": {"O": 0.93, "Ba": 0.06}}, "conduction_edge": {"over_the_mean_potential_at_the_oxygen_cores_eV": 124.27, "elements'_shares": {"Ti": 0.94, "O": 0.05}}}, "changes": {"from": "Ruddlesden–Popper Ba₂TiO₄, stress-free", "1000 over the mean static permittivity": {"r²SCAN+rVV10": -0.9, "PBEsol": -0.9, "LDA": 0.0, "methods_agree_on_the_sign": "too close to tell"}, "the gap, in eV": {"r²SCAN+rVV10": -0.01, "PBEsol": -0.01, "LDA": 0.0, "HSE06": -0.01, "dielectric-dependent hybrid": 0.0, "methods_agree_on_the_sign": "too close to tell"}}, "wholly_in_r²SCAN+rVV10": {"method": "The same structure and force constants, with r²SCAN+rVV10's own optical permittivity and Born charges, from finite fields on a k-mesh of their own. In tests in PBEsol, such meshes made the optical permittivity 2 to 3% too low.", "static_permittivity_along_a_b_c": [102, 102, 19.2], "optical_permittivity_along_a_b_c": [4.75, 4.75, 4.62]}, "r²SCAN+rVV10_structure": {"cell_A": [[4.0, 4.0, 0.0], [4.0, -4.0, 0.0], [0.0, 0.0, -13.276]], "fractional_positions": {"Ba": "0.0000 0.4968 0.1452; 0.0000 0.4968 0.8548; 0.5000 0.9968 0.1452; 0.5000 0.9968 0.8548; 0.0000 0.9968 0.6452; 0.0000 0.9968 0.3548; 0.5000 0.4968 0.6452; 0.5000 0.4968 0.3548", "Ti": "0.0000 0.4890 0.5000; 0.5000 0.9890 0.5000; 0.0000 0.9890 0.0000; 0.5000 0.4890 0.0000", "O": "0.0000 0.5043 0.6484; 0.0000 0.5043 0.3516; 0.2474 0.2544 0.5000; 0.0000 0.0043 0.1484; 0.0000 0.0043 0.8516; 0.5000 0.0043 0.6484; 0.5000 0.0043 0.3516; 0.2526 0.2544 0.0000; 0.2526 0.7544 0.5000; 0.2474 0.7544 0.0000; 0.7526 0.2544 0.5000; 0.7474 0.7544 0.5000; 0.5000 0.5043 0.1484; 0.5000 0.5043 0.8516; 0.7526 0.7544 0.0000; 0.7474 0.2544 0.0000"}}, "notes_on_the_results": {"doubts": ["The cell has a polar distortion in r²SCAN+rVV10 and PBEsol but not in the LDA, so their static permittivities lie on opposite sides of a polar instability.", "In r²SCAN+rVV10 and PBEsol the cell is polar, so its permittivity may be a frozen ferroelectric's, and far from that at room temperature."]}, "run_times": ["a search with the learned potential PET-MAD, 2 runs (28 atoms): 103 to 121 s each on 16 vCPUs (AMD EPYC, Intel Xeon).", "PBEsol relaxation in VASP, 15 runs (28 atoms): 175 to 912 s each on 16 vCPUs (AMD EPYC, Intel Xeon).", "PBEsol forces on displaced atoms in VASP, 4 runs (28 atoms): 524 to 776 s each on 16 vCPUs (AMD EPYC, Intel Xeon).", "r²SCAN+rVV10 relaxation in VASP, 4 runs (28 atoms): 648 to 1,250 s each on 16 vCPUs (AMD EPYC).", "PBEsol permittivity and Born charges by perturbation theory in VASP, 4 runs (28 atoms): 910 to 1,294 s each on 16 vCPUs (AMD EPYC).", "r²SCAN+rVV10 forces on displaced atoms in VASP, 4 runs (28 atoms): 973 to 1,479 s each on 16 vCPUs (AMD EPYC, Intel Xeon).", "r²SCAN+rVV10 relaxation under constant forces in VASP, 4 runs (28 atoms): 782 to 1,372 s each on 16 vCPUs (AMD EPYC, Intel Xeon).", "PBEsol relaxation under constant forces in VASP, 2 runs (28 atoms): 230 to 764 s each on 16 vCPUs (AMD EPYC).", "LDA relaxation in VASP, 2 runs (28 atoms): 285 to 670 s each on 16 vCPUs (AMD EPYC).", "LDA forces on displaced atoms in VASP, 3 runs (28 atoms): 112 to 524 s each on 16 vCPUs (AMD EPYC, Intel Xeon).", "LDA permittivity and Born charges by perturbation theory in VASP, 2 runs (28 atoms): 947 to 1,502 s each on 16 vCPUs (AMD EPYC).", "LDA relaxation under constant forces in VASP, 2 runs (28 atoms): 128 to 503 s each on 16 vCPUs (AMD EPYC, Intel Xeon).", "r²SCAN+rVV10 levels on a fine mesh in VASP (28 atoms): 331 s on 16 vCPUs (AMD EPYC).", "PBEsol levels on a fine mesh in VASP, 3 runs (28 atoms): 208 to 335 s each on 16 vCPUs (AMD EPYC).", "LDA levels on a fine mesh in VASP (28 atoms): 208 s on 16 vCPUs (Intel Xeon).", "HSE06 single point in VASP, 2 runs (28 atoms): 856 to 857 s each on 32 vCPUs (AMD EPYC, Intel Xeon).", "dielectric-dependent hybrid single point in VASP (28 atoms): 765 s on 32 vCPUs (Intel Xeon).", "r²SCAN+rVV10 permittivity and Born charges in finite fields in VASP (28 atoms): 3,498 s on 32 vCPUs (Intel Xeon).", "PBEsol levels corrected by G₀W₀ in VASP (7 atoms): 3,579 s on 32 vCPUs (Intel Xeon)."]}